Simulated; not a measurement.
{"formula": "NiO", "space_group": "Fm-3m", "property": "the band gap in LAK, TASK, mTASK or HLE17, semilocal stand-ins for a hybrid", "method": {"name": "a meta-GGA made for gaps, starting from the crystal as relaxed in r²SCAN+U (U = 2.4 eV on Ni)", "program": "VASP 6.6.1", "settings": {"functional": "mTASK"}, "run_in": "mTASK", "in_general": "Each meta-GGA is self-consistent on the ground state's structure and magnetic order, without spin–orbit coupling. In our tests against measured gaps, mean errors for s–p semiconductors and wide-gap insulators were: TASK +0.1 and −0.5 eV, mTASK +0.4 and +0.5, LAK −0.2 and −2.4, HLE17 −0.3 and −1.7, and r²SCAN −0.6 and −2.5. All were low for oxides with empty d shells, and TASK averaged −0.7 in oxides and fluorides. VASP gives the levels, and our own scripts find the band edges. Any check in GPAW calls Libxc through a wrapper of our own for LAK and HLE17, and makes some of its PAW files afresh."}, "structure": {"cell": {"a": 4.183}, "sites": [["Ni", "4a", 0, 0, 0], ["O", "4b", 0.5, 0.5, 0.5]], "relaxed_in": "r²SCAN+U (U = 2.4 eV on Ni)", "starting_structure": "a measured one from the Crystallography Open Database"}, "values": {"band_gap_in_mTASK_in_eV": 2.93, "excess_of_the_least_direct_gap_over_the_band_gap_in_mTASK_in_eV": 0.08}, "notes_on_the_results": {"notes": ["Band gap in mTASK, by VASP, on the structure and in the magnetic order that r²SCAN+U gave: 2.93 eV, indirect. The least direct gap is 3.01 eV. That is in the zone of the magnetic cell, which is twice as large as the crystal's primitive cell and folds its bands.", "Band gap in r²SCAN+U itself, by our DFT code in the ground state: 3.44 eV, indirect.", "Moments within atomic spheres in mTASK: Ni 1.67 μB (r²SCAN+U has 1.66)."]}, "run_times": {"this_calculation": ["VASP, mTASK ground state and band-edge search, including its r²SCAN start (4 atoms, 256 k-points, spin-polarised): 3.0 min on 16 vCPUs (Intel Xeon)."]}}